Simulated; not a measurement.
{"formula": "Ba2YTaO6", "space_group": "Fm-3m", "property": "relaxed structure and ground state", "method": {"name": "BLYP", "program": "dft", "in_general": "The crystal is relaxed with density functional theory in a plane-wave PAW code, using BLYP, a GGA functional, with spin. DFT starts from a learned potential's guess (PET-MAD or PET-OMat) where that lies near the starting structure, and from the starting structure too where the guess goes far. A few collinear magnetic orders are tried wherever a moment survives, and the relaxation keeps the starting symmetry unless such an order lowers it. All this is at 0 K, for perfectly ordered crystals, without zero-point energy, spin–orbit coupling, a Hubbard U or long-range dispersion forces."}, "structure": {"cell": {"a": 8.598}, "sites": [["Ba", "8c", 0.25, 0.25, 0.25], ["Y", "4a", 0, 0, 0], ["Ta", "4b", 0.5, 0.5, 0.5], ["O", "24e", 0.2644, 0, 0]], "relaxed_in": "BLYP", "starting_structure": "a calculated one from the Materials Project", "before_relaxation": {"space_group": "Fm-3m", "cell": {"a": 8.545}, "sites": [["Ba", "8c", 0.25, 0.25, 0.25], ["Y", "4a", 0, 0, 0], ["Ta", "4b", 0.5, 0.5, 0.5], ["O", "24e", 0.2644, 0, 0]]}}, "values": {"volume_Å3_per_atom": 15.89, "density_g_per_cm3": 6.69, "formation_energy_eV_per_atom": -3.315, "band_gap_eV": 3.45, "least_direct_gap_eV": 3.45, "magnetic_order": "none"}, "notes_on_the_results": {"notes": ["Relaxed Ba₂YTaO₆: space group Fm-3m, 10 atoms in the primitive cell, 15.89 Å³ per atom, 6.69 g/cm³", "Neighbours: Ba has 12 O at 3.04 Å [BaO₁₂ cuboctahedron]. Y has 6 O at 2.27 Å [YO₆ octahedron]. Ta has 6 O at 2.03 Å [TaO₆ octahedron]. O has 1 Ta at 2.03 Å, 1 Y at 2.27 Å and 4 Ba at 3.04 Å. The shortest Ba–Y distance is 3.72 Å and Ba–Ta 3.72 Å.", "Formation energy: −3.315 eV per atom, from bcc Ba (space group Im-3m), hcp Y (space group P6_3/mmc), bcc Ta (space group Im-3m) and O₂ molecules.", "Magnetism: no moments survive from a start with parallel spins.", "Band gap (BLYP): 3.45 eV, direct, at Γ."]}, "run_times": {"this_calculation": ["The learned potential PET-MAD, first guess at the structure, which DFT may not use (10 atoms): 11 s on 4 vCPUs (Intel Xeon).", "BLYP single point, 2 runs (10 atoms): 5 s (4×4×4 k-mesh, spin-polarised) and 5 s (6×6×6 k-mesh) on 4 vCPUs (Intel Xeon).", "BLYP relaxation (10 atoms, 4×4×4 k-mesh, 5 steps): 7 s on 4 vCPUs (Intel Xeon).", "BLYP single point with band energies, 2 runs (10 atoms, 4×4×4 k-mesh): 5 s (bands at 2 k-points) and 7 s (bands at 32 k-points) on 4 vCPUs (Intel Xeon).", "Together these used 2.7 vCPU-minutes."]}}